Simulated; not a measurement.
{"material": "amorphous Zr₉₄Nb₆ oxide", "family": "amorphous high-κ oxides", "design": {"base": "Zr", "second": "Nb", "second_percent": 6, "third": null, "third_percent": 0, "fourth": null, "fourth_percent": 0, "nitrogen": 0}, "nominal_atomic_percent": {"Nb": 1.98, "O": 67.0, "Zr": 31.02}, "method": "One cell of this glass, which learned potentials quenched from the melt and DFT then relaxed. One cell's values scatter about the glass's. Springs kept the hot anions from pairing. So fast a quench leaves more disorder than a real glass has, and the composition may really crystallise or unmix. VASP then calculated the cells in r²SCAN+rVV10 at one k-point, without spin. A cell counts as relaxed if no force is over 0.15 eV/Å. A learned potential proposes how the ions follow a strain or a field, and directions in which it slides are pinned. That can leave one cell's modulus a fifth too high. The moduli are Voigt's averages, an upper bound. Neighbours are counted within 1.32 times the cation's usual distance to its three nearest anions, and their means are over the cations. The mean bond length averages each kind of bond's median. The formation energy is from the elements' crystals and molecules, whose runs had their own cutoff and k-meshes, with no correction. The electrons' responses are plain r²SCAN's. The spectrum is of independent electrons on a finer mesh, with the empty bands raised by HSE06's shift. Tauc's line is fitted where α is 30,000 to 200,000 per cm, and no gap is given where it ends well below the cells' lowest transitions. The index is at 633 nm, from ε∞ in a finite field, with that spectrum's dispersion.", "check_against_measurements": {"summary": "Against measurements on dense films and bulk glasses of oxides and oxynitrides, this method's mean error, and its root-mean-square error in a change, were: density 1% low and 5% (45 cases); Young's modulus 18% low and 21% (29 cases); index 1% high and 3% (34 cases); dielectric constant κ 3% low and 37% (76 cases); Tauc gap 13% low and 23% (31 cases, and 1 with no value). Over amorphous materials of all sorts, they were 1% high and 2% for 50 bond lengths, and 1% high and 13% for 53 coordination numbers. No formation energy or thermal conductivity was compared.", "properties": {"density": {"bar": "met", "least_change_taken_as_resolved": "12%"}, "Young's modulus": {"bar": "missed, with an error in a change of 21% (23% among films), against a bar of 11% and 64% for predicting no change", "least_change_taken_as_resolved": "26%"}, "refractive index": {"bar": "missed, with an error in a change of 4.1% among films, against a bar of 3.5% and 19% for predicting no change", "least_change_taken_as_resolved": "7%"}, "dielectric constant κ": {"bar": "missed, with an error in a change of 37% (45% among films), against a bar of 15% and 90% for predicting no change", "least_change_taken_as_resolved": "57%"}, "Tauc gap": {"bar": "missed, with an error in a change of 23%, against a bar of 9% and 39% for predicting no change", "least_change_taken_as_resolved": "26%"}, "mean bond length": {"bar": "missed, with an error in a change of 2.7% among films, against a bar of 2% and 22% for predicting no change", "least_change_taken_as_resolved": "4%"}, "mean coordination number": {"bar": "missed, with an error in a change of 13% (15% among films), against a bar of 10% and 69% for predicting no change", "least_change_taken_as_resolved": "17%"}}}, "known_limit": "In the comparison with measurements, five of nine films with much La or Zr had a calculated κ of 1.6 to 1.8 times the measured one, though two of LaLuO₃ had a third too little. So a rise in κ that comes from adding either may not be real.", "atoms_in_the_cell": {"Nb": 2, "O": 67, "Zr": 31}, "density_g_per_cm3": 5.645, "youngs_modulus_gpa": 153.511, "mean_coordination": 6.667, "mean_bond_length_angstrom": 2.13, "formation_energy_ev_per_atom": -3.631, "static_dielectric_constant": 25.278, "refractive_index": 2.232, "tauc_gap_ev": 4.761, "bulk_modulus_gpa": 135.971, "shear_modulus_gpa": 58.51, "electronic_dielectric_constant": 4.803, "hse06_gap_between_levels_at_gamma_ev": 4.694, "failures": [], "structure_from_the_learned_potential": {"cubic_cell_side_angstrom": 10.627, "positions_angstrom": {"Nb": [[3.205, 10.421, 5.565], [9.769, 8.494, 8.6]], "O": [[7.094, 0.162, 9.371], [7.668, 5.423, 9.597], [0.526, 5.103, 7.06], [1.096, 2.661, 7.372], [9.812, 9.985, 9.84], [6.715, 2.31, 0.611], [7.375, 10.125, 3.83], [9.294, 9.575, 7.232], [9.679, 2.386, 4.25], [5.788, 6.525, 6.447], [3.509, 8.306, 0.781], [4.297, 9.593, 3.731], [1.324, 7.834, 3.156], [3.074, 4.276, 3.895], [6.86, 0.651, 6.219], [8.466, 4.356, 1.69], [9.011, 7.259, 1.88], [9.237, 1.896, 6.975], [7.276, 2.013, 3.494], [3.048, 5.572, 1.246], [8.232, 10.15, 1.186], [10.34, 4.675, 9.838], [0.611, 5.116, 4.402], [5.638, 4.667, 0.701], [0.474, 5.348, 1.733], [6.099, 5.688, 2.936], [8.683, 4.329, 6.677], [9.757, 1.537, 1.438], [1.352, 10.425, 6.315], [0.494, 7.498, 6.174], [9.091, 7.876, 4.811], [1.175, 2.826, 2.219], [3.833, 7.123, 3.173], [2.326, 0.64, 9.61], [4.707, 2.395, 9.393], [2.137, 3.182, 10.194], [3.592, 8.435, 8.136], [6.347, 3.096, 7.366], [1.878, 10.507, 3.894], [8.224, 2.889, 9.232], [6.194, 3.869, 4.882], [10.623, 7.259, 10.432], [5.41, 5.196, 8.492], [1.079, 8.565, 8.573], [1.307, 9.797, 0.887], [6.563, 8.016, 4.688], [8.789, 6.973, 7.612], [2.388, 5.996, 8.929], [6.722, 8.833, 7.569], [3.024, 0.99, 1.586], [6.409, 7.931, 1.837], [8.207, 7.988, 9.953], [3.275, 5.96, 5.961], [5.646, 7.462, 10.066], [10.465, 1.882, 9.624], [4.867, 2.43, 2.462], [1.646, 2.424, 4.947], [4.752, 10.206, 9.852], [4.105, 1.308, 4.677], [3.519, 3.514, 6.958], [10.164, 9.626, 2.883], [2.683, 8.475, 5.457], [5.672, 10.559, 1.623], [9.594, 10.537, 5.016], [3.73, 0.715, 7.287], [8.695, 5.316, 4.118], [4.865, 9.526, 6.081]], "Zr": [[7.582, 2.67, 5.845], [4.963, 6.552, 1.272], [6.567, 9.196, 0.218], [7.654, 7.002, 3.342], [8.936, 0.61, 3.104], [2.19, 7.231, 7.353], [6.699, 6.856, 8.414], [2.864, 2.226, 8.443], [2.102, 5.886, 3.019], [2.786, 9.283, 9.753], [0.446, 8.979, 4.746], [0.143, 1.375, 5.865], [2.85, 2.329, 3.275], [4.614, 7.655, 5.076], [6.41, 3.725, 9.53], [4.8, 1.378, 0.529], [2.737, 9.158, 2.464], [1.099, 1.487, 0.557], [7.801, 9.376, 5.764], [9.99, 8.901, 1.023], [9.105, 5.94, 0.267], [5.637, 10.512, 7.84], [9.934, 3.49, 8.204], [9.635, 6.018, 5.898], [5.172, 4.598, 6.509], [10.032, 4.026, 2.981], [1.623, 5.134, 10.465], [1.941, 4.214, 5.88], [8.62, 1.177, 10.29], [6.503, 3.756, 2.439], [5.696, 0.564, 3.537]]}}, "structure_relaxed_by_dft": {"cubic_cell_side_angstrom": 10.632, "positions_angstrom": {"Nb": [[3.199, 10.431, 5.583], [9.78, 8.509, 8.595]], "O": [[7.101, 0.165, 9.375], [7.681, 5.425, 9.595], [0.523, 5.112, 7.075], [1.096, 2.663, 7.376], [9.824, 9.994, 9.83], [6.712, 2.306, 0.613], [7.379, 10.105, 3.823], [9.307, 9.597, 7.232], [9.678, 2.386, 4.247], [5.762, 6.535, 6.462], [3.529, 8.322, 0.779], [4.295, 9.604, 3.733], [1.33, 7.846, 3.157], [3.065, 4.27, 3.906], [6.865, 0.648, 6.207], [8.478, 4.351, 1.689], [9.022, 7.261, 1.874], [9.234, 1.901, 6.983], [7.273, 2.0, 3.482], [3.054, 5.594, 1.258], [8.233, 10.15, 1.182], [10.355, 4.673, 9.847], [0.607, 5.132, 4.419], [5.638, 4.663, 0.696], [0.483, 5.346, 1.75], [6.115, 5.697, 2.923], [8.689, 4.337, 6.669], [9.778, 1.503, 1.426], [1.339, 10.419, 6.324], [0.476, 7.524, 6.208], [9.098, 7.892, 4.803], [1.181, 2.821, 2.218], [3.84, 7.135, 3.18], [2.341, 0.646, 9.619], [4.723, 2.375, 9.388], [2.149, 3.191, 10.21], [3.593, 8.435, 8.131], [6.348, 3.089, 7.36], [1.879, 10.515, 3.906], [8.23, 2.89, 9.235], [6.203, 3.877, 4.875], [0.01, 7.252, 10.446], [5.422, 5.188, 8.487], [1.087, 8.564, 8.595], [1.306, 9.794, 0.875], [6.564, 8.006, 4.711], [8.771, 6.997, 7.597], [2.396, 5.996, 8.938], [6.717, 8.847, 7.582], [3.021, 0.963, 1.601], [6.414, 7.948, 1.842], [8.235, 7.994, 9.954], [3.255, 5.967, 5.95], [5.662, 7.456, 10.079], [10.479, 1.892, 9.628], [4.859, 2.429, 2.461], [1.645, 2.409, 4.956], [4.764, 10.206, 9.853], [4.105, 1.304, 4.686], [3.516, 3.517, 6.964], [10.174, 9.631, 2.879], [2.681, 8.484, 5.463], [5.674, 10.562, 1.628], [9.593, 10.543, 5.013], [3.72, 0.715, 7.295], [8.702, 5.334, 4.111], [4.871, 9.546, 6.075]], "Zr": [[7.588, 2.672, 5.845], [4.972, 6.552, 1.269], [6.568, 9.208, 0.219], [7.655, 7.026, 3.335], [8.939, 0.604, 3.104], [2.187, 7.232, 7.36], [6.696, 6.863, 8.414], [2.863, 2.244, 8.46], [2.116, 5.9, 3.043], [2.788, 9.287, 9.755], [0.442, 8.979, 4.739], [0.136, 1.368, 5.873], [2.846, 2.322, 3.282], [4.607, 7.666, 5.076], [6.415, 3.721, 9.535], [4.799, 1.372, 0.537], [2.746, 9.185, 2.454], [1.099, 1.481, 0.558], [7.805, 9.373, 5.771], [9.996, 8.9, 1.02], [9.114, 5.931, 0.267], [5.64, 10.538, 7.842], [9.937, 3.498, 8.209], [9.638, 6.027, 5.902], [5.171, 4.601, 6.506], [10.039, 4.046, 2.995], [1.628, 5.148, 10.484], [1.933, 4.209, 5.888], [8.625, 1.18, 10.29], [6.508, 3.752, 2.439], [5.703, 0.551, 3.554]]}}, "run_times": ["melt and quench on the learned potential PET-MAD-S 1.6 (with VASP's single points, to correct its pressure), 6 runs (100 atoms): 5,667 to 8,609 s each on 4 vCPUs (AMD EPYC).", "r²SCAN+rVV10 relaxation in VASP, 6 runs (100 atoms): 278 to 1,857 s each on 16 vCPUs (AMD EPYC, Intel Xeon).", "r²SCAN response to a field in VASP, 4 runs (100 atoms): 2,115 to 2,640 s each on 16 vCPUs (AMD EPYC, Intel Xeon).", "r²SCAN+rVV10 force constants in VASP, 4 runs (100 atoms): 465 to 1,065 s each on 16 vCPUs (AMD EPYC, Intel Xeon).", "r²SCAN+rVV10 elastic constants in VASP, 6 runs (100 atoms): 738 to 1,284 s each on 16 vCPUs (AMD EPYC, Intel Xeon).", "HSE06 levels in VASP, 4 runs (100 atoms): 183 to 360 s each on 16 vCPUs (AMD EPYC, Intel Xeon).", "r²SCAN optical spectrum in VASP, 4 runs (100 atoms): 673 to 1,058 s each on 16 vCPUs (AMD EPYC, Intel Xeon)."]}